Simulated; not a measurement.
{"formula": "Ba2Cd2Sb3", "space_group": "C2/m", "property": "refractive index and optical absorption", "method": {"name": "r²SCAN+rVV10 by independent particles, moved to HSE06's gap, without excitons, local fields, phonons or spin–orbit coupling", "program": "dft", "known_error": "In our tests on 54 crystals with direct gaps over 1.2 eV, it missed the refractive index measured below the gap by 3% on average, while Abbe numbers were about a quarter too high, and absorption near the edge was often only half the measured."}, "notes": ["Local fields, which are strong in a molecule or a molecular ion, would lower the index most along its bonds, and can halve the birefringence. If p, d or f levels of Sb form a band edge, spin–orbit coupling mixes them, which can brighten a weak or forbidden transition, though not one that parity forbids, and can shrink the spread between polarisations.", "Coordinates of k are in the reciprocal axes of the conventional cell."], "caution": "Some of these results are doubtful; see the notes after them.", "structure": {"cell": {"a": 18.131, "b": 4.846, "c": 13.45, "beta": 126.84}, "sites": [["Ba", "4i", 0.1018, 0, 0.4439], ["Ba", "4i", 0.2359, 0, 0.8372], ["Cd", "4i", 0.0908, 0, 0.1529], ["Cd", "4i", 0.4581, 0, 0.1897], ["Sb", "4i", 0.1126, 0, 0.9572], ["Sb", "4i", 0.3454, 0, 0.6971], ["Sb", "4i", 0.4193, 0, 0.375]], "relaxed_in": "r²SCAN+rVV10", "starting_structure": "a measured one from the Crystallography Open Database"}, "values": {"refractive_index_at_long_wavelengths": 3.58, "electronic_permittivity": 12.8, "refractive_index_at_589_nm": 4.19, "refractive_index_at_589_nm_by_polarisation": {"at 58° from c": 3.7, "along b": 4.41, "at 21° from a": 4.45}, "birefringence_at_long_wavelengths": 0.26, "birefringence_at_589_nm": 0.75, "abbe_number": null, "onset_of_direct_absorption_at_1_per_μm_eV": 0.55, "onset_above_band_gap_eV": 0.04, "onset_of_direct_absorption_at_10_per_μm_eV": 1.49, "direct_absorption_at_589_nm_per_μm": 20, "efficiency_of_an_ideal_solar_cell_0.5_μm_thick_by_direct_absorption_percent": 12.6}, "ground_state": {"method": "r²SCAN+rVV10", "program": "dft", "energy_above_hull_meV_per_atom": 0, "magnetic_order": "none"}, "notes_on_the_results": {"notes": ["Every transition is moved up by 0.26 eV, which makes the least direct gap 0.53 eV, as in HSE06. That is also its band gap, to within 0.02 eV.", "The transition across r²SCAN+rVV10's least direct gap, at a point near k = (0.54, 0, 0.1), is weak: its Kane energy 2|p|²/m is 0.30 eV, as a mean over polarisations. The first transition at that point whose mean Kane energy is 1 eV or more lies 1.43 eV higher.", "Some polarisation reaches 1 per μm at 0.53 eV, but from 0.78 to 0.95 eV none does, and only at 1.14 eV do they all. The first polarisation lies along b and the last at 8° from a, 90° apart. In between, the strongest absorption falls back to 0.66 per μm, at 0.83 eV.", "Up to 8 eV, the mean ε₂, smoothed, has peaks of 0.81 at 0.6 eV and 16 at 3.1 eV.", "Light of 589 nm lies above the direct gap, so the index there is the real part of a complex one, which we haven't tested and which can change fast with the wavelength. The mean index doesn't rise from 656 nm to 486, where it is 4.04 and 4.03, so it has no Abbe number.", "Sunlight (AM1.5G) offers 66.4 mA/cm² above the band gap of 0.51 eV, of which a film 500 nm thick on a mirror, with no reflection at its front, absorbs 55.0. With only the radiative loss of a perfect absorber with that gap, a film's efficiency would be 12.6%.", "Spin–orbit coupling, which is left out, narrows the least direct gap by 0.06 eV, and may move the onsets by as much.", "A weaker band lies below the main absorption, and the onset at 1 per μm may be either's.", "The onsets share the error of HSE06's gap. In our tests on 27 semiconductors to which it gave under 1 eV, HSE06 missed the measured gap by 0.2 eV on average.", "The remaining notes are on the crystal's structure and ground state.", "In r²SCAN+rVV10, a gap as narrow as this crystal's is often half the real one, or less."]}, "run_times": {"this_property": ["HSE06 single point with band energies, 3 runs (14 atoms, 36 k-points): from 49 s (bands at 6 k-points) to 59 s (bands at 11 k-points) on 32 vCPUs (AMD EPYC), summing to 2.6 min.", "r²SCAN+rVV10 single point with independent-particle optics, 2 runs (14 atoms, 81 k-points): 25 s (1 k-point for the optics, 39 empty bands) and 18 min (102 empty bands) on 16 vCPUs (AMD EPYC).", "Together these used 6.4 vCPU-hours."]}}